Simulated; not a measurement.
{"material": "HfO2 with Al on 3.12% of the cation sites and H on 1.56% of the anion sites, stress-free", "series": ["HfO2 with 1 Al on cation sites and 1 X on anion sites, in a cell of 32 formula units, stress-free: the element X changes", "Fluorite oxides with 1 Al on cation sites and 1 H on anion sites, in a cell of 32 formula units, stress-free: the host changes", "HfO2 with 1 X on cation sites and 1 H on anion sites, in a cell of 32 formula units, stress-free: the element X changes", "HfO2 with n Al on cation sites and n H on anion sites, in a cell of 32 formula units, stress-free: the number n changes"], "method": "Plane-wave PAW DFT in our DFT code, with static nuclei, in a neutral periodic cell of 32 formula units, Hf31AlO63H. Structures were searched with the learned potential PET-MAD, which also proposed the steps, and relaxed on r²SCAN+rVV10's forces at the k-point (¼, ¼, ¼). Values in r²SCAN, PBEsol and LDA are each relaxed again in that functional, on its own lattice, and HSE06's are single points on the r²SCAN+rVV10 structures. Energies, gaps and charges are taken on four k-points that include Γ, after a search for lower electronic states, which also tries spin in the main method, and in the others if the gap is narrow. A gap is between the last filled and the first empty level there, a defect's included. The smooth cutoff is centred at 570 eV, or 510 eV in HSE06. The cell's edges are free and its angles held. The polar phase's long axis is a, its polar and spacer layers alternate along b, and its polar axis is c. Space groups are those of the pure oxides. The starting state was tested for a plateau by relaxing its atoms further, towards 0.001 eV/Å, and then its cell if they moved, and any fall of over 0.5 meV per formula unit was kept. The reversed states and any minimum on a route weren't tested so. The cations are in one fixed quasi-random arrangement. Coordinations are Hoppe's effective ones, with their weighted bond lengths. The dopants' and vacancies' sites aren't searched again in the reversed state, so it can differ in energy. Uniform reversal is a climbing elastic band on which the rows of anions along c are held in step, as is the ions' net shift along a and b. The atoms are otherwise free. A barrier is its top over the starting state. That top wasn't tested for a second unstable direction, so a lower way may lie beside it. The polarisation is half the charge that a reversal moves along c, by Berry phases. Those phases, and the images' and the reversed state's energies, are at (¼, ¼, ¼). The steepest slope is the field along c at which the band's own path would run downhill throughout. Nothing is relaxed in a field, so it only estimates the intrinsic coercive field. Real films switch by nuclei and moving walls, at lower fields. The free path holds no atoms, and its barrier depends on the cell's size. It was searched with PET-MAD, on which its way between the saddles rests. The other methods have only the saddle that is highest in the main one.", "known_errors": ["The checks against measurements give mean differences, for r²SCAN+rVV10 unless another method is named. Our marks were set beforehand. A value's is in brackets, and changes between compositions or stresses have to be within 50% of their size, with 80% going the right way.", "The polarisation by the tetragonal route, against spontaneous ones inferred from Y-doped HfO2 films: 12% off on 3 values (mark 20%). This met our marks.", "That polarisation, against √3 times the remanent one of (111) HfO2 films with Ce, Y or Zr: 2.1 times as large on 5 values (mark 20%); the changes are 46% off; 2 of 2 go the right way. This missed our marks. A remanent value counts only the part of a film that is polar and switches.", "The steepest slope of a uniform reversal's energy against its polarisation, on the route where it's least, against the coercive fields along c of (111) HfO2 films with Ce, Y or Zr: 7.7 times as large on 5 values (mark 50%). This missed our marks. Films switch by nuclei and moving walls.", "Barriers have no measured values. Other dopants weren't checked, nor the effects of vacancies or strain.", "VASP's r²SCAN+rVV10 differs by 4% on 22 barriers (of 74 meV per formula unit on average).", "In undoped crystals, on 24 barriers (of 106 meV per formula unit on average), the differences from the RPA are 5% for r²SCAN+rVV10, 7% for r²SCAN, 5% for PBEsol, 9% for LDA and 12% for HSE06.", "The free path is searched twice, the second time harder, and the lower sound one is kept. ", "Our DFT code warns that the Berry phases' mesh is coarse, but 2×2×4 k-points changed 15 polarisations by 0.3% at most.", "Another quasi-random arrangement of the dopants changed 48 uniform barriers by 11% on average, and 37 meV per formula unit at most."], "starting_state": {"r²SCAN+rVV10": {"a_b_c_A": [5.229, 5.004, 5.026], "volume_per_cation_site_A3": 32.88, "by_element": {"Al": {"coordination": 5.8, "bond_A": 1.954, "bader_charge_e": 2.6}, "Hf": {"bond_A": 2.126, "bader_charge_e": 2.73}, "O": {"bond_A": 2.12, "bader_charge_e": -1.37}, "H": {"coordination": 2.9, "bond_A": 2.045, "bader_charge_e": -0.61}}, "mean_anion_shifts_from_fluorite_A": {"tetragonal_along_a": 0.362, "polar_along_c": 0.275, "antipolar_along_c": 0.288}}, "gap_eV": {"r²SCAN+rVV10": 4.73, "HSE06": 5.88}}, "uniform_reversal": {"by the tetragonal structure": {"motion": "The threefold oxygens go back through their fluorite sites, and the same layers end polar.", "barrier_meV_per_formula_unit": {"r²SCAN+rVV10": 79.0, "r²SCAN": 74.3, "PBEsol": 74.8, "LDA": 77.4, "HSE06": 69.8}, "polarisation_uC_per_cm2": {"r²SCAN+rVV10": 51.9, "r²SCAN": 49.8, "PBEsol": 52.4, "LDA": 55.2}, "steepest_slope_as_a_field_there_and_back_MV_per_cm": {"r²SCAN+rVV10": [19.5, 17.0], "r²SCAN": [18.8, 16.1], "PBEsol": [18.8, 16.9], "LDA": [19.6, 17.9]}, "reversed_state's_energy_meV_per_formula_unit": {"r²SCAN+rVV10": 15.9, "r²SCAN": 15.2, "PBEsol": 14.6, "LDA": 15.6}, "r²SCAN+rVV10": {"tetragonal_minimum": "a distorted one, in which only 45% of the Hf and Zr that could have eight bonds keep them", "anions'_mean_travel_against_the_cations_A": 0.549, "effective_charge_of_an_anion_over_that_travel_e": -1.94, "images": {"charge_switched_uC_per_cm2": [0.0, 7.3, 14.8, 23.3, 32.1, 43.8, 53.3, 63.1, 74.8, 81.9, 89.9, 97.2, 103.8], "energy_meV_per_formula_unit": [0.0, 13.1, 42.4, 67.6, 75.8, 67.9, 59.2, 68.5, 79.1, 73.7, 53.8, 28.4, 15.9], "largest_force_left_eV_per_A": 0.05}}, "top": {"r²SCAN+rVV10": {"a_b_c_A": [5.216, 5.04, 5.051], "volume_per_cation_site_A3": 33.2, "by_element": {"Al": {"coordination": 4.0, "bond_A": 1.819, "bader_charge_e": 2.59}, "Hf": {"coordination": 6.3, "bond_A": 2.117, "bader_charge_e": 2.73}, "O": {"coordination": 3.1, "bond_A": 2.106, "bader_charge_e": -1.37}, "H": {"coordination": 2.8, "bond_A": 2.122, "bader_charge_e": -0.63}}, "mean_anion_shifts_from_fluorite_A": {"tetragonal_along_a": 0.323, "polar_along_c": -0.116, "antipolar_along_c": -0.088}}, "gap_eV": {"r²SCAN+rVV10": 5.01, "HSE06": 6.17}}}, "with the layers changing roles": {"motion": "The spacer layers turn polar as the polar ones turn into spacers. Halfway is the Pbcn structure, or the tetragonal one where the antipolar shift vanishes.", "barrier_meV_per_formula_unit": {"r²SCAN+rVV10": 93.5, "r²SCAN": 67.1, "PBEsol": 91.1, "LDA": 134.1, "HSE06": 54.8}, "HSE06_along_the_band": {"about": "The r²SCAN+rVV10 top is image 8, where the start is 0. HSE06 was run on each inner image whose r²SCAN+rVV10 energy over the start is positive and exceeds 80% of HSE06's at that top, and its highest counts as its top. Its own path wasn't relaxed.", "energy_by_image_meV_per_formula_unit": {"2": 31.5, "3": 47.5, "4": 44.1, "5": 23.7, "6": 9.8, "7": 27.0, "8": 51.4, "9": 54.8, "10": 43.1}}, "another_way": "In r²SCAN+rVV10 this band keeps an antipolar shift halfway, as the Pbcn structure does. A second band to the same state, begun by the tetragonal structure, has a barrier of 79.0 meV per formula unit. So this route's other values aren't for the lowest way to that state.", "polarisation_uC_per_cm2": {"r²SCAN+rVV10": 51.4, "r²SCAN": 49.3, "PBEsol": 51.8, "LDA": 54.5}, "steepest_slope_as_a_field_there_and_back_MV_per_cm": {"r²SCAN+rVV10": [17.0, 14.4], "r²SCAN": [16.4, 13.6], "PBEsol": [16.4, 14.1], "LDA": [21.6, 18.8]}, "reversed_state's_energy_meV_per_formula_unit": {"r²SCAN+rVV10": 18.9, "r²SCAN": 18.1, "PBEsol": 16.8, "LDA": 17.8}, "antipolar_shift_near_halfway_A": {"r²SCAN+rVV10": 0.39, "r²SCAN": 0.4, "PBEsol": 0.39, "LDA": 0.37}, "r²SCAN+rVV10": {"anions'_mean_travel_against_the_cations_A": 0.544, "effective_charge_of_an_anion_over_that_travel_e": -1.94, "images": {"charge_switched_uC_per_cm2": [0.0, 10.1, 21.2, 31.2, 39.3, 46.7, 51.6, 56.0, 65.0, 72.1, 81.7, 92.8, 102.8], "energy_meV_per_formula_unit": [0.0, 15.2, 52.2, 80.6, 88.7, 81.0, 75.1, 83.2, 93.6, 87.2, 64.1, 32.4, 18.9], "largest_force_left_eV_per_A": 0.07}}, "top": {"r²SCAN+rVV10": {"a_b_c_A": [5.492, 4.978, 5.107], "volume_per_cation_site_A3": 34.9, "by_element": {"Al": {"coordination": 5.8, "bond_A": 1.951, "bader_charge_e": 2.6}, "Hf": {"coordination": 5.8, "bond_A": 2.083, "bader_charge_e": 2.73}, "O": {"coordination": 2.9, "bond_A": 2.077, "bader_charge_e": -1.38}, "H": {"coordination": 2.8, "bond_A": 2.112, "bader_charge_e": -0.65}}, "mean_anion_shifts_from_fluorite_A": {"tetragonal_along_a": 0.482, "polar_along_c": -0.078, "antipolar_along_c": 0.313}}, "gap_eV": {"r²SCAN+rVV10": 5.07, "HSE06": 6.21}}}, "across the cation planes": {"motion": "The threefold oxygens go on through a plane of cations, by the Pbcm structure. That moves charge the opposite way to the other two routes.", "barrier_meV_per_formula_unit": {"r²SCAN+rVV10": 164.1, "r²SCAN": 176.1, "PBEsol": 161.2, "LDA": 155.5, "HSE06": 193.6}, "polarisation_uC_per_cm2": {"r²SCAN+rVV10": 70.6, "r²SCAN": 72.2, "PBEsol": 70.2, "LDA": 69.5}, "steepest_slope_as_a_field_there_and_back_MV_per_cm": {"r²SCAN+rVV10": [18.4, 14.8], "r²SCAN": [19.7, 15.6], "PBEsol": [19.1, 16.2], "LDA": [19.4, 16.0]}, "reversed_state's_energy_meV_per_formula_unit": {"r²SCAN+rVV10": 18.3, "r²SCAN": 16.6, "PBEsol": 16.7, "LDA": 18.3}, "r²SCAN+rVV10": {"anions'_mean_travel_against_the_cations_A": 0.709, "effective_charge_of_an_anion_over_that_travel_e": -2.04, "images": {"charge_switched_uC_per_cm2": [0.0, 7.9, 18.9, 33.4, 50.9, 71.1, 90.7, 107.8, 122.0, 133.1, 141.2], "energy_meV_per_formula_unit": [0.0, 45.0, 98.9, 147.1, 164.0, 147.6, 104.3, 61.7, 29.5, 18.3], "largest_force_left_eV_per_A": 0.07}}, "top": {"r²SCAN+rVV10": {"a_b_c_A": [5.242, 4.947, 4.939], "volume_per_cation_site_A3": 32.02, "by_element": {"Al": {"coordination": 4.8, "bond_A": 1.912, "bader_charge_e": 2.59}, "Hf": {"coordination": 6.4, "bond_A": 2.119, "bader_charge_e": 2.71}, "O": {"coordination": 3.1, "bond_A": 2.102, "bader_charge_e": -1.37}, "H": {"coordination": 3.1, "bond_A": 2.109, "bader_charge_e": -0.61}}, "mean_anion_shifts_from_fluorite_A": {"tetragonal_along_a": 0.387, "polar_along_c": 0.619, "antipolar_along_c": 0.626}}, "gap_eV": {"r²SCAN+rVV10": 4.76, "HSE06": 5.85}}}}, "easiest_uniform_route": {"r²SCAN+rVV10": "by the tetragonal structure or with the layers changing roles (within 2 meV)", "r²SCAN": "with the layers changing roles", "note": "r²SCAN+rVV10 counts the second band with the layers changing roles. The other methods have only the first bands."}, "lowest_free_path_found": {"search": "PET-MAD relaxed 14 paths, towards 3 reversed states. The one that was kept, by its r²SCAN+rVV10 top, began as the route by the tetragonal structure, taken as a moving front. It has 2 high summits in PET-MAD, of which r²SCAN+rVV10 refined 2. No path began from the second, lower band with the layers changing roles, which might have led to a lower one.", "barrier_meV_per_formula_unit": {"r²SCAN+rVV10": 67.6, "r²SCAN": 65.4, "PBEsol": 63.4, "LDA": 62.7}, "r²SCAN+rVV10": {"barrier_eV_per_cell": 2.16, "barrier_over_the_lowest_uniform_one": 0.86, "rows_of_oxygen_at_the_top": {"under a fifth of the way": 1, "on their way": 7, "over four fifths of the way": 0}}, "top": {"r²SCAN+rVV10": {"a_b_c_A": [5.191, 5.038, 5.048], "volume_per_cation_site_A3": 33.01, "by_element": {"Al": {"coordination": 4.0, "bond_A": 1.818, "bader_charge_e": 2.59}, "Hf": {"coordination": 6.4, "bond_A": 2.122, "bader_charge_e": 2.73}, "O": {"coordination": 3.2, "bond_A": 2.111, "bader_charge_e": -1.38}, "H": {"coordination": 2.6, "bond_A": 2.045, "bader_charge_e": -0.62}}, "mean_anion_shifts_from_fluorite_A": {"tetragonal_along_a": 0.305, "polar_along_c": 0.085, "antipolar_along_c": 0.067}}, "gap_eV": {"r²SCAN+rVV10": 5.04, "HSE06": 6.21}}}, "changes": {"from": "HfO2, stress-free", "the barrier to uniform reversal by the tetragonal structure, in meV per formula unit": {"r²SCAN+rVV10": -6.6, "r²SCAN": -10.3, "PBEsol": -5.0, "LDA": -1.5, "methods_agree_on_the_sign": "too close to tell"}, "the barrier to uniform reversal with the layers changing roles, in meV per formula unit": {"r²SCAN+rVV10": 0.7, "r²SCAN": 1.6, "PBEsol": 0.8, "LDA": -0.5, "HSE06": 2.8, "methods_agree_on_the_sign": "too close to tell"}, "the barrier to uniform reversal across the cation planes, in meV per formula unit": {"r²SCAN+rVV10": -3.6, "r²SCAN": -5.9, "PBEsol": -9.3, "LDA": -10.7, "HSE06": -6.5, "methods_agree_on_the_sign": "yes"}, "the barrier on the lowest free path found, in meV per formula unit": {"r²SCAN": 0.0, "LDA": 3.0, "methods_agree_on_the_sign": "no", "note": "The two paths lead to different reversed states, by different routes, which the methods can rank differently."}, "the polarisation that reverses by the tetragonal structure, in μC/cm²": {"r²SCAN+rVV10": -2.0, "r²SCAN": -2.4, "PBEsol": -2.0, "LDA": -1.7, "methods_agree_on_the_sign": "yes"}, "the polarisation that reverses across the cation planes, in μC/cm²": {"r²SCAN+rVV10": 2.4, "r²SCAN": 2.9, "PBEsol": 2.5, "LDA": 2.1, "methods_agree_on_the_sign": "yes"}}, "r²SCAN+rVV10_structure_at_the_top_by_the_tetragonal_structure": {"cell_A": [[10.433, 0.0, 0.0], [0.0, 10.08, 0.0], [0.0, 0.0, 10.102]], "fractional_positions": {"Al": "0.0011 0.0025 0.0087", "Hf": "0.9951 0.0123 0.5161; 0.9973 0.2357 0.2492; 0.0134 0.2425 0.7708; 0.9999 0.4971 0.0181; 0.0032 0.4989 0.5143; 0.9970 0.7598 0.2570; 0.9970 0.7589 0.7710; 0.2595 0.0162 0.2771; 0.2593 0.0086 0.7768; 0.2546 0.2571 0.0322; 0.2498 0.2589 0.5285; 0.2493 0.5175 0.2788; 0.2511 0.5116 0.7792; 0.2354 0.7588 0.0190; 0.2310 0.7565 0.5179; 0.4898 0.9982 0.0341; 0.4903 0.9989 0.5335; 0.5111 0.2500 0.2851; 0.5093 0.2504 0.7820; 0.4871 0.5059 0.0412; 0.4890 0.5070 0.5395; 0.5077 0.7402 0.2917; 0.5095 0.7402 0.7899; 0.7484 0.9875 0.2815; 0.7452 0.9886 0.7769; 0.7373 0.2357 0.0253; 0.7412 0.2402 0.5267; 0.7683 0.4929 0.2729; 0.7643 0.4969 0.7692; 0.7396 0.7321 0.0342; 0.7493 0.7351 0.5294", "O": "0.1518 0.1294 0.1478; 0.1022 0.1292 0.3909; 0.1489 0.1199 0.6439; 0.0938 0.1058 0.8951; 0.0981 0.3723 0.1367; 0.1664 0.3864 0.4012; 0.0926 0.3648 0.6364; 0.1617 0.3616 0.8860; 0.1434 0.6279 0.1434; 0.0983 0.6315 0.3898; 0.1490 0.6172 0.6404; 0.0974 0.6175 0.8902; 0.0722 0.8688 0.0992; 0.1558 0.8687 0.3605; 0.0774 0.8601 0.6114; 0.1646 0.8503 0.8525; 0.4023 0.1355 0.1579; 0.3544 0.1352 0.4088; 0.4001 0.1313 0.6599; 0.3513 0.1301 0.9089; 0.3443 0.3912 0.1513; 0.4154 0.3838 0.3995; 0.3446 0.3860 0.6512; 0.4121 0.3804 0.9017; 0.3916 0.6418 0.1594; 0.3536 0.6338 0.4089; 0.3945 0.6366 0.6620; 0.3517 0.6289 0.9103; 0.3247 0.9031 0.1189; 0.4092 0.8919 0.3748; 0.3288 0.8973 0.6183; 0.4091 0.8872 0.8791; 0.6494 0.1114 0.1575; 0.6016 0.1154 0.4094; 0.6477 0.1194 0.6580; 0.6017 0.1130 0.9077; 0.5907 0.3526 0.1213; 0.6718 0.3510 0.3687; 0.5910 0.3601 0.6259; 0.6721 0.3500 0.8676; 0.6413 0.6085 0.1589; 0.6058 0.6099 0.4104; 0.6456 0.6195 0.6580; 0.6032 0.6065 0.9085; 0.5826 0.8590 0.1458; 0.6540 0.8605 0.4011; 0.5878 0.8703 0.6545; 0.6583 0.8575 0.8990; 0.9024 0.1165 0.1072; 0.8514 0.1354 0.3815; 0.8961 0.1354 0.6417; 0.8465 0.3706 0.1238; 0.9258 0.3917 0.3606; 0.8389 0.3938 0.6098; 0.9164 0.3887 0.8676; 0.8949 0.6178 0.1383; 0.8519 0.6352 0.3884; 0.9008 0.6304 0.6397; 0.8498 0.6430 0.8871; 0.8309 0.8586 0.1539; 0.9076 0.8908 0.3837; 0.8369 0.8796 0.6384; 0.9112 0.9140 0.8812", "H": "0.8335 0.1478 0.8709"}}, "run_times": ["tighter r²SCAN+rVV10 relaxations of the phases in our DFT code, 5 runs (96 atoms): 64 to 96 s each on 8 vCPUs (AMD EPYC 9755).", "one route's r²SCAN+rVV10 relaxations and elastic bands in our DFT code, with starts and steps from PET-MAD, 5 runs (96 atoms): 799 to 1,518 s each on 8 vCPUs (AMD EPYC 9755).", "a search for paths with PET-MAD, and its r²SCAN+rVV10 saddles in our DFT code, 2 runs (96 atoms): 1,600 to 2,038 s each on 16 vCPUs (AMD EPYC 9755, Intel Xeon Platinum 8124M).", "r²SCAN+rVV10 single points in our DFT code, with a search for lower electronic states and Bader charges (96 atoms): 2,716 s on 8 vCPUs (AMD EPYC 9755).", "the phases, bands and saddle relaxed again in r²SCAN, in our DFT code, with steps from PET-MAD (96 atoms): 2,653 s on 8 vCPUs (AMD EPYC 9755).", "tighter r²SCAN relaxations of the phases in our DFT code (96 atoms): 380 s on 8 vCPUs (AMD EPYC 9755).", "r²SCAN single points in our DFT code, with a search for lower electronic states (96 atoms): 1,088 s on 8 vCPUs (AMD EPYC 9755).", "the phases, bands and saddle relaxed again in PBEsol, in our DFT code, with steps from PET-MAD (96 atoms): 3,409 s on 8 vCPUs (AMD EPYC 9755).", "tighter PBEsol relaxations of the phases in our DFT code (96 atoms): 374 s on 8 vCPUs (AMD EPYC 9755).", "PBEsol single points in our DFT code, with a search for lower electronic states (96 atoms): 293 s on 8 vCPUs (AMD EPYC 9755).", "the phases, bands and saddle relaxed again in LDA, in our DFT code, with steps from PET-MAD (96 atoms): 1,844 s on 8 vCPUs (AMD EPYC 9755).", "tighter LDA relaxations of the phases in our DFT code (96 atoms): 258 s on 8 vCPUs (AMD EPYC 9755).", "LDA single points in our DFT code, with a search for lower electronic states (96 atoms): 253 s on 8 vCPUs (AMD EPYC 9755).", "HSE06 single points in our DFT code, with a search for lower electronic states, 2 runs (96 atoms): 79 to 94 s each on one H100.", "r²SCAN+rVV10 single points in our DFT code, with a search for lower electronic states and Berry phases (96 atoms): 3,121 s on 8 vCPUs (AMD EPYC 9755).", "r²SCAN single points in our DFT code, with a search for lower electronic states and Berry phases (96 atoms): 2,634 s on 8 vCPUs (AMD EPYC 9755).", "PBEsol single points in our DFT code, with a search for lower electronic states and Berry phases (96 atoms): 1,119 s on 8 vCPUs (AMD EPYC 9755).", "LDA single points in our DFT code, with a search for lower electronic states and Berry phases (96 atoms): 662 s on 8 vCPUs (AMD EPYC 9755).", "r²SCAN+rVV10 single points in our DFT code, with a search for lower electronic states (96 atoms): 236 s on 8 vCPUs (AMD EPYC 9755)."]}